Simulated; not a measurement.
{"formula": "KPbP", "space_group": "P6_3mc", "property": "electric field gradients and quadrupole couplings", "method": {"name": "r²SCAN+rVV10", "program": "dft", "known_error": "In our tests on 74 crystals, 83 quadrupole couplings of various elements lay typically 10% from the measured ones, and within 25% four times in five, though small ones can be far off."}, "notes": ["The gradients are for atoms at rest. Vzz is the tensor's principal value of largest size. A coupling is the size of eQVzz/h, for the isotope's tabulated quadrupole moment Q (Stone, IAEA, INDC(NDS)-0833, 2021).", "Spin–orbit coupling is left out, which can move the gradients at and beside Pb. In our tests it moved some heavy elements' by next to nothing, and Bi's in Bi₂Se₃ by over half.", "We haven't compared a gradient at Pb with measurement, so the known error doesn't cover it."], "caution": "The crystal's structure or ground state is in some doubt; see the notes after the results.", "values": {"sites": {"K": {"Vzz_1e21_V_per_m2": -0.57, "asymmetry": 0.0, "Vzz_axis": "along c", "isotope": "39K", "quadrupole_coupling_size_MHz": 0.828, "highest_NQR_line_MHz": 0.414}, "Pb": {"Vzz_1e21_V_per_m2": -27.4, "asymmetry": 0.0}, "P": {"Vzz_1e21_V_per_m2": -3.54, "asymmetry": 0.0}}}, "structure": {"cell": {"a": 4.14, "c": 12.367}, "sites": [["K", "2b", "1/3", "2/3", 0], ["Pb", "2a", 0, 0, 0.2264], ["P", "2b", "1/3", "2/3", 0.3329]], "relaxed_in": "r²SCAN+rVV10", "starting_structure": "a calculated one, made by putting other elements into a structure from the Materials Project or the Crystallography Open Database and relaxing it with the learned potential PET-OMat"}, "ground_state": {"method": "r²SCAN+rVV10", "program": "dft", "energy_above_hull_meV_per_atom": 5, "magnetic_order": "none"}, "notes_on_the_results": {"notes": ["The remaining notes are on the crystal's structure and ground state.", "Spin–orbit coupling narrows the gap in r²SCAN+rVV10 little, if at all. In our tests on such compounds of Pb, Bi or Po, that gap was typically 20 to 30% narrower than HSE06's, which may itself be too wide."]}, "run_times": {"this_property": ["r²SCAN+rVV10 single point with electric field gradients (6 atoms, 243 k-points): 15 s on 4 vCPUs (Intel Xeon)."]}}